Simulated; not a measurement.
{"formula": "C10H7BrN2", "space_group": "P2_1/c", "property": "Bader charges", "method": {"name": "r²SCAN+rVV10, with Bader's analysis of the density", "program": "our DFT code", "known_error": "In our tests on over 100 crystals, our DFT code's and VASP's mean charges of an element differed by 0.01 e in the median, and by about 0.3 e at most, in perchlorates, where our DFT code's match a calculation with all the electrons."}, "notes": ["Sites are numbered by element in the order of the structure's list, and are given only where an element's atoms differ by 0.05 e or more.", "A Bader charge is not an oxidation state: in a salt it's usually smaller, and in an alloy it also counts how the atoms share the space.", "Our own script averages the atoms' charges, and gives any maximum of the density on a bond between two like atoms of a non-metal or metalloid to those atoms.", "The remaining notes are on the crystal's structure and ground state.", "In a crystal of molecules, the gap in r²SCAN+rVV10 was typically 35 to 45% narrower than by G₀W₀ in our tests."], "structure": {"cell": {"a": 8.308, "b": 10.783, "c": 9.85, "beta": 106.39}, "sites": [["C", "4e", 0.0434, 0.2127, 0.0611], ["C", "4e", 0.0384, 0.0973, 0.8695], ["C", "4e", 0.0565, 0.0217, 0.7595], ["C", "4e", 0.0804, 0.0133, 0.3501], ["C", "4e", 0.128, 0.637, 0.6384], ["C", "4e", 0.145, 0.1482, 0.9979], ["C", "4e", 0.2413, 0.5299, 0.8549], ["C", "4e", 0.2672, 0.6065, 0.7503], ["C", "4e", 0.331, 0.1356, 0.0594], ["C", "4e", 0.4247, 0.2087, 0.9831], ["H", "4e", 0.0635, 0.0731, 0.4332], ["H", "4e", 0.0761, 0.2386, 0.6608], ["H", "4e", 0.2185, 0.7493, 0.5003], ["H", "4e", 0.3461, 0.5029, 0.9431], ["H", "4e", 0.368, 0.1663, 0.1699], ["H", "4e", 0.3718, 0.0391, 0.0593], ["H", "4e", 0.3908, 0.6406, 0.7535], ["N", "4e", 0.1194, 0.7061, 0.5201], ["N", "4e", 0.4973, 0.2323, 0.422], ["Br", "4e", 0.2726, 0.5329, 0.2529]], "relaxed_in": "r²SCAN+rVV10", "starting_structure": "a measured one from the Crystallography Open Database"}, "values": {"mean_charges_e": {"C": 0.18, "H": 0.15, "N": -1.34, "Br": -0.11}, "charges_of_unlike_sites_e": {"C1": 0.41, "C2": 0.0, "C3": -0.12, "C4": 0.0, "C5": 0.42, "C6": 0.02, "C7": -0.03, "C8": -0.01, "C9": 0.11, "C10": 0.96, "H1": 0.07, "H2": 0.11, "H3": 0.49, "H4": 0.07, "H5": 0.12, "H6": 0.09, "H7": 0.08}, "mean_basin_volumes_Å3": {"C": 9.9, "H": 5.8, "N": 17.9, "Br": 35.1}}, "ground_state": {"method": "r²SCAN+rVV10", "program": "our DFT code", "energy_above_hull_meV_per_atom": 294, "magnetic_order": "none"}, "notes_on_the_results": {"notes": ["The remaining notes are on the crystal's structure and ground state.", "Its volume ends 7% smaller than in the measured structure from which it began. The calculation leaves out thermal and zero-point expansion."]}, "run_times": {"this_property": ["Our DFT code, r²SCAN+rVV10 single point with Bader charges (80 atoms, 48 k-points): 42 s on 16 vCPUs (AMD EPYC)."]}}